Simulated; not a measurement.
{"title": "F₂ breaking the Si–Ge back bond of (*Ge)(*Si)(*SiF)SiF, on Si(100)-(2×1), with one F on each dimer atom", "sort": "cleavage of a back bond", "process": "chemical etching, by neutral molecules or atoms in a vacuum, with no ions, light or solvent", "equation": "(*Ge)(*Si)(*SiF)SiF + F₂(g) → (*Si)(*SiF)SiF₂ + *GeF", "notation": "A star marks an atom that is bound to the rest of the solid, a dot a dangling bond, and (g) one molecule or atom in the gas.", "surface": "Si(100)-(2×1), with one F on each dimer atom. Ge took the place of one of the Si atoms that bind the reacting atom to the solid.", "molecules": ["F₂, fluorine"], "series": [{"series": "A molecule breaks one of a surface atom's bonds (the proton's relay: none; the surface: Si(100)-(2×1), with one F on each dimer atom; the site: 1; the bond: to *Ge (a back bond); the atom's end groups: F; the atom's bonds to the solid: 3; the atom's replaced neighbours: 1 Ge)", "what_changes": "the etchant", "here": "F₂"}, {"series": "A molecule breaks one of a surface atom's bonds (the etchant: F₂; the proton's relay: none; the surface: Si(100)-(2×1), with one F on each dimer atom; the site: 1; the atom's end groups: F; the atom's bonds to the solid: 3; the atom's replaced neighbours: 1 Ge; the kind of bond: one to the solid)", "what_changes": "the bond", "here": "to *Ge (a back bond)"}, {"series": "A molecule breaks one of a surface atom's bonds (the etchant: F₂; the proton's relay: none; the surface: Si(100)-(2×1), with one F on each dimer atom; the site: 1; the atom's end groups: F; the atom's bonds to the solid: 3; the kind of bond: one to the solid)", "what_changes": "the atom's replaced neighbours, and where an atom has unlike bonds the one that breaks", "here": "1 Ge, bond to *Ge (a back bond)"}, {"series": "A molecule breaks one of a surface atom's bonds (the etchant: F₂; the proton's relay: none; the surface: Si(100)-(2×1), with one F on each dimer atom; the site: 1; the atom's end groups at first: F; the atom's replaced neighbours: 1 Ge; the kind of bond: one to the solid; the earlier steps' gas: F₂)", "what_changes": "the number of earlier steps on that atom, and where an atom has unlike bonds the one that breaks", "here": "0, (*Ge)(*Si)(*SiF)SiF, bond to *Ge (a back bond)"}, {"series": "A molecule breaks one of a surface atom's bonds (the etchant: X₂; the proton's relay: none; the surface: Si(100)-(2×1), with one X on each dimer atom; the site: 1; the bond: to *Ge (a back bond); the atom's end groups: X; the atom's bonds to the solid: 3; the atom's replaced neighbours: 1 Ge)", "what_changes": "the halogen X", "here": "F"}], "method": {"slab": "The slab was cut from the bulk crystal, with 7 atomic layers and an H-capped back. The lowest 2 layers and their H are held. For this record DFT relaxed all but the 32 held atoms of the slab's 80 (GeSi₅₅H₁₆F₈), in a periodic cell of 10.87 by 10.87 Å at 90° (1.18 nm²) that is 22.5 Å high. The cell's sides and the held atoms' places were set beforehand, with our DFT code, another plane-wave PAW code.", "dft": "Plane-wave PAW DFT in VASP 6.6.1, with a cutoff of 500 eV, a 2×2 mesh of k-points shifted from Γ by 0.5 and 0.5 of a step, Gaussian smearing of 0.01 eV and a dipole correction. Each gas is one molecule in a box, at the same cutoff. The PAW datasets are VASP's F_GW_new, Ge_d, H_GW and Si, whose projectors are applied in real space on slabs. Structures were converged on r²SCAN+rVV10's own forces, to 0.03 eV/Å unless a doubt says otherwise, by our optimiser, in which a learned potential only chooses the next point. Each energy is then a single point from a fresh start, with its total moment held at a whole number. Where a closed shell on a slab had orbitals that polarise easily, or a narrow gap, a start with opposed moments was tried too, and a triplet if that won, if the gap was narrow or, in r²SCAN+rVV10, if one atom had filled and empty levels close together. A molecule with a small gap was tried at other total moments. Other methods began from r²SCAN+rVV10's moments, and on a slab kept an open shell's total. The lowest state is given, and that search can miss a lower one. The values in HSE06-D3(BJ), rev-vdW-DF2 and RPBE are such single points on r²SCAN+rVV10's structures, and not those methods' own minima or saddles. RPBE has no dispersion term, so can put a state that dispersion binds, as it does a large adsorbed molecule, far too high. Short launches in RPBE start each run, seed its spins, and print the charges of r²SCAN+rVV10's orbitals, which they then hold still. Their energies and forces, of which VASP can warn, aren't used. HSE06's exact exchange is on VASP's coarser grid (PRECFOCK = Fast), which by an estimate puts about 1% of such cases off by 0.02 to 0.05 eV, or over 10% of a small value.", "search": "Paths were searched with the potential PET-MAD (PET-MAD-S 1.6, learned from r²SCAN without spin), with D3(BJ) added. From 1 choice of reacting atoms it relaxed 80 poses with the bonds half made, tried to climb from 16 of them to saddles, and drove the bonds from 26 other starts, and found 0 paths. A path, or another reaction altogether, may exist. Beside those counts, a second search from 40 new starts, with another learned potential, offered DFT no further path. Paths that begin after some other reaction were refused. That was so for 31 of the first search's tries, so another reaction may come first. Products with no other broken bond were also sought from every side of the bond. A further try sought open lines along which to lead the etchant to the bond, but none looked promising in PET-MAD, so DFT followed none.", "zero_point_terms": "They are harmonic, from the vibrations of 10 atoms at and around the reacting bonds, with all the others held. DFT's are from central differences of 0.03 Å, which soften the turning of an X–H, so that a free H₂'s or HF's reads up to about 200i cm⁻¹. "}, "known_errors": ["Where 17 saddles from the same search were set against experiments, mostly for small molecules on silicon and metals, r²SCAN+rVV10's energy from the gas was off by 0.38 eV on average (70% of their mean size), and too low in 16. Against seven measured activation energies of eliminations from silanes, halodisilanes and germanes in the gas, r²SCAN+rVV10 with zero-point terms was off by 0.18 eV on average (8%), and missed our mark on the changes between like reactions (0.28 eV off, or about 100% of their mean size). On those molecules ωB97M-V (7%) and CCSD(T) (5%) met our marks. The highest step of one atom's removal didn't predict the measured activation energies of eight whole etches of Si and SiO₂, and missed our mark. Three of those, all by halogens or their atoms, had a stage for which no path to a stable product was found, and the other five were off by 0.8 eV on average (about 80%). These checks, and any counts of repeated searches, are from calculations in our DFT code, another code. The quickest 26 of 28 steps that were searched afresh in both codes had the same sort of outcome, though in one a search found only a part of the path. Their r²SCAN+rVV10 barriers and other energies differed by a mean 0.018 eV (under 2%), and by at most 0.05 eV but for two reaction energies (0.13 and 0.28 eV), whose searches probably found different products. The other 2 weren't compared.", "In a random 44 steps with a whole barrier, a harder search from another seed moved that by a mean 0.04 eV (3%), and lowered no highest saddle by over 0.05 eV, but in two it found only a barrier 0.3 or 0.5 eV (5 or 48%) higher. Of eight with a partial or stray path, it lowered one by 1.05 eV (75% of those barriers' mean). Of 11 with no barrier, it gave a saddle in one. ", "Energies are electronic ones, extrapolated to no smearing, with no zero-point, thermal or entropy terms and no spin–orbit coupling. They hold for this slab and coverage, and the slab's size wasn't varied for this case."], "doubts": ["In this step both of the molecule's halves form new bonds. A step in which one atom is taken and the rest escapes as a radical wasn't searched, and may be easier."], "reacting_bonds": {"mechanism_searched": "The reacting Si atom gains F, and the Ge atom from which it parts gains F.", "where_the_product's_search_began": "directly", "bonds_to_form": ["Si49–F81", "Ge48–F82"], "bonds_to_break": ["F81–F82", "Si49–Ge48"]}, "outcome": "No path for this step was found, so the barrier is unknown. The search ended thus: “The search with the potential found no path.” The product is the lowest that a separate search with the potential found, relaxed by DFT. But a freer search for the etchant's first reaction there, which has a record of its own, did find a path on which this bond parts.", "values": [{"quantity": "barrier", "definition": "No path was found.", "eV": null}, {"quantity": "reaction energy", "definition": "The energy of the surface after the step less that of the reactants apart. It's negative where the step releases energy.", "eV": {"r²SCAN+rVV10": -6.52, "HSE06-D3(BJ)": -6.19, "rev-vdW-DF2": -6.14, "RPBE": -5.47}, "agreement": "The slab's 3 methods with dispersion agree on the sign, and span 0.38 eV, or 6% of r²SCAN+rVV10's value. RPBE, without dispersion, has the same sign as r²SCAN+rVV10.", "zero_point_term_to_add_eV": {"r²SCAN+rVV10": 0.06}}], "states": {"about": "All of these are r²SCAN+rVV10's, unless a key names another method. An atom's number is its place in the cell, and a bonded neighbour is any atom within about 1.3 times the sum of the covalent radii, which at a saddle can be a mere contact. Energies count from the surface before the step, with any arriving gas far away. A slab's gap and edges are those of the whole thin slab at its k-points, surface states and underside included, so they aren't the material's own. Those points omit Γ, so they can overstate even the slab's gap, and serve only to compare states. Where a molecule has no bound empty level, its LUMO is a state of its box. The dipole is the whole cell's, and is positive where its positive end is on top. Bader's charges are left out where their basins were doubtful, and on a slab with covalent bonds between like atoms, where their signs can mislead. Hirshfeld's are on another scale, and are usually several times smaller. ", "in_order": [{"state": "the surface before the step", "is": "a minimum", "lengths_Å": {"Si49–Ge48": 2.39}, "bonded_neighbours_Å": {"Ge48": "Si49 2.39, Si56 2.39, Si33 2.40, Si36 2.41", "Si49": "F73 1.60, Si41 2.35, Si52 2.42, Ge48 2.39"}, "hirshfeld_charges_e": {"Ge48": -0.03, "Si49": 0.2}, "gap_eV": {"r²SCAN+rVV10": 1.43, "HSE06-D3(BJ)": 1.88}, "band_edges_from_the_vacuum_eV": {"r²SCAN+rVV10": {"highest_filled": -6.75, "lowest_empty": -5.32}, "HSE06-D3(BJ)": {"highest_filled": -7.09, "lowest_empty": -5.2}}, "dipole_e_Å": -1.01}, {"state": "the arriving gas", "is": "a molecule of F₂", "lengths_Å": {"F81–F82": 1.4}, "bonded_neighbours_Å": {"F81": "F82 1.40", "F82": "F81 1.40"}, "hirshfeld_charges_e": {"F81": 0.0, "F82": 0.0}, "homo_lumo_gap_eV": {"r²SCAN+rVV10": 4.66, "HSE06-D3(BJ)": 7.13}}, {"state": "the surface after the step", "is": "a minimum", "energy_eV": -6.52, "lengths_Å": {"Si49–F81": 1.59, "Ge48–F82": 1.83, "F81–F82": 2.39, "Si49–Ge48": 3.75}, "bonded_neighbours_Å": {"Ge48": "F82 1.83, Si33 2.37, Si56 2.38, Si36 2.38", "Si49": "F81 1.59, F73 1.64, F82 2.13, Si52 2.40, Si41 2.40", "F81": "Si49 1.59", "F82": "Ge48 1.83, Si49 2.13"}, "hirshfeld_charges_e": {"Ge48": 0.15, "Si49": 0.33, "F81": -0.19, "F82": -0.17}, "gap_eV": {"r²SCAN+rVV10": 1.63, "HSE06-D3(BJ)": 2.08}, "band_edges_from_the_vacuum_eV": {"r²SCAN+rVV10": {"highest_filled": -6.99, "lowest_empty": -5.35}, "HSE06-D3(BJ)": {"highest_filled": -7.35, "lowest_empty": -5.26}}, "dipole_e_Å": -1.15, "other_bonds_since_the_reactants": "Si49–F82 formed"}]}, "structures": {"about": "Positions in Å of the reacting groups and the atoms that hold them, with the vacuum along +z. The minima and saddles are r²SCAN+rVV10's. The slab is periodic in its plane, so two bonded atoms may be printed a cell apart.", "the surface before the step": "Si33 -0.02 5.45 12.44; Si36 2.72 2.71 12.26; Si41 4.14 6.74 13.72; Ge48 1.40 4.04 13.77; Si49 3.26 4.95 14.95; Si52 4.95 3.22 14.93; Si56 0.49 2.17 14.95; F73 2.89 5.34 16.46", "the surface after the step": "Si33 -0.10 5.48 12.35; Si36 2.76 2.70 12.21; Si41 4.23 6.77 13.89; Ge48 1.17 3.87 13.54; Si49 3.98 5.17 15.65; Si52 5.04 3.11 15.03; Si56 0.44 2.12 14.97; F73 5.32 5.56 16.51; F81 2.93 5.24 16.85; F82 2.13 4.99 14.61"}, "run_times": ["r²SCAN+rVV10 relaxation in VASP, with the learned potential PET-MAD choosing the steps (80 atoms): 829 s on 16 vCPUs (AMD EPYC).", "r²SCAN+rVV10 single point in VASP, after a rough start in RPBE, 12 runs (80 to 82 atoms): 218 to 3,371 s each on 32 vCPUs (AMD EPYC, Intel Xeon).", "search for the step's paths with the learned potential PET-MAD and D3(BJ), 2 runs (82 atoms): 474 to 5,088 s each on 16 vCPUs (AMD EPYC, Intel Xeon).", "starts for a second search with the learned potential PET-MAD and D3(BJ), 2 runs (82 atoms): 285 to 308 s each on 8 vCPUs (AMD EPYC).", "searches for saddles and their ends with a learned potential, and not DFT, 2 runs (82 atoms): 73 to 158 s each on one shared H100.", "search for the lowest product with the learned potential PET-MAD and D3(BJ) (82 atoms): 237 s on 16 vCPUs (AMD EPYC).", "r²SCAN+rVV10 relaxation in VASP, with the learned potential PET-MAD choosing the steps, 6 runs (80 to 82 atoms): 454 to 1,600 s each on 32 vCPUs (AMD EPYC, Intel Xeon).", "r²SCAN+rVV10 relaxation of a molecule in VASP, with the learned potential PET-MAD choosing the steps (2 atoms): 123 s on 8 vCPUs (AMD EPYC).", "r²SCAN+rVV10 single point of a molecule in VASP, after a rough start in RPBE (2 atoms): 95 s on 8 vCPUs (AMD EPYC).", "rev-vdW-DF2 single point of a molecule in VASP, after a rough start in RPBE (2 atoms): 82 s on 8 vCPUs (AMD EPYC).", "RPBE single point of a molecule in VASP, after a rough start in RPBE (2 atoms): 48 s on 8 vCPUs (AMD EPYC).", "HSE06-D3(BJ) single point of a molecule in VASP, after a rough start in RPBE (2 atoms): 30 s on 8 vCPUs (AMD EPYC).", "rev-vdW-DF2 single point in VASP, after a rough start in RPBE, 8 runs (80 to 82 atoms): 209 to 1,682 s each on 16 vCPUs (AMD EPYC, Intel Xeon).", "RPBE single point in VASP, after a rough start in RPBE, 8 runs (80 to 82 atoms): 163 to 909 s each on 16 vCPUs (AMD EPYC, Intel Xeon).", "HSE06-D3(BJ) single point in VASP, after a rough start in RPBE, 8 runs (80 to 82 atoms): 485 to 1,221 s each on 32 vCPUs (AMD EPYC, Intel Xeon).", "r²SCAN+rVV10 force constants by finite differences in VASP, 9 runs (80 to 82 atoms): 2,741 to 7,026 s each on 32 vCPUs (AMD EPYC, Intel Xeon).", "r²SCAN+rVV10 force constants by finite differences in VASP (2 atoms): 323 s on 8 vCPUs (AMD EPYC).", "r²SCAN+rVV10 search for saddles and their ends in VASP, with the learned potential PET-MAD choosing the steps, 2 runs (82 atoms): 7,418 to 21,776 s each on 32 vCPUs (AMD EPYC, Intel Xeon).", "search for open lines to the bond with the learned potential PET-MAD and D3(BJ) (82 atoms): 530 s on 16 vCPUs (AMD EPYC).", "search for an intact product with the learned potential PET-MAD and D3(BJ) (82 atoms): 351 s on 16 vCPUs (AMD EPYC)."]}